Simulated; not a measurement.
{"formula": "Zr3Fe8Al", "space_group": "P3m1", "property": "magnetic moments under pressure", "method": {"name": "r²SCAN, from cells of slightly less and more volume with the shape and atoms relaxed, at 0 K", "program": "dft", "known_error": "In our tests of r²SCAN on three strongly magnetic metals, the net moment's fall with pressure was within 12% of the measured one in two of them, but three times too small in YFe₂, and in 29 crystals whose d ln m/d ln V was 1 or more, another meta-GGA found no magnetic order in half, and typically differed by a factor of two in the rest."}, "notes": ["The remaining notes are on the crystal's structure and ground state.", "r²SCAN puts the magnetic metals Cr, Fe and Co too low in energy beside many of their compounds, so one that has been made can seem unstable, most of all where that element is among its competing phases.", "r²SCAN can give a metal moments that are too large, or that the real one lacks, and can choose the wrong order."], "caution": "The crystal's structure or ground state is in some doubt; see the notes after the results.", "structure": {"cell": {"a": 4.961, "c": 8.084}, "sites": [["Zr", "1a", 0, 0, 0], ["Zr", "1a", 0, 0, 0.3841], ["Zr", "1b", "1/3", "2/3", 0.5193], ["Fe", "1c", "2/3", "1/3", 0.4444], ["Fe", "1c", "2/3", "1/3", 0.9435], ["Fe", "3d", 0.4982, 0.5018, 0.193], ["Fe", "3d", 0.8331, 0.1669, 0.698], ["Al", "1b", "1/3", "2/3", 0.8887]], "relaxed_in": "r²SCAN", "starting_structure": "a guess, made by putting other elements into another crystal's structure, and relaxing or resizing it with learned potentials"}, "values": {"log_moment_slope_with_log_volume": 1.14, "hydrostatic_bulk_modulus_GPa": 138}, "ground_state": {"method": "r²SCAN", "program": "dft", "energy_above_hull_meV_per_atom": 30, "magnetic_order": "ferrimagnetic"}, "notes_on_the_results": {"notes": ["With 2% less and more volume (steps of 0.02 in ln V), and the shape and atoms relaxed, in the same magnetic order, the pressure changes by +2.87 and −2.63 GPa, which is a bulk modulus of 138 GPa. Each 1% of volume changes a by 0.33% and c by 0.34%.", "The integral of the spin density's size, which is 2.07 μB per atom, changes by −2.32% when squeezed and by +2.23% when stretched, so d ln m/d ln V is 1.14. The net moment changes by −0.213 and +0.207 μB per formula unit.", "The remaining notes are on the crystal's structure and ground state.", "Another structure of this formula, one from the Materials Project in space group R3m, lies 17 meV per atom below the crystal."]}, "run_times": {"this_property": ["r²SCAN relaxation in a fixed cell, 5 runs (12 atoms, 600 k-points, spin-polarised): from 54 s (3 steps) to 2.2 min (4 steps) on 16 vCPUs (Intel Xeon), summing to 6.2 min."]}}